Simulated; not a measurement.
{"formula": "CdInPSe", "space_group": "R3m", "property": "point defect", "of": {"defect": "O on P's site"}, "method": {"name": "r²SCAN+rVV10 supercell at one k-point, searched from several starting structures in PBEsol, corrected for its size, and set against HSE06's band edges", "program": "VASP 6.6.1, with our DFT code for the band edges and the permittivity, and pydefect 0.10.1 for the correction"}, "notes": ["Charges from +1 to −1 were calculated, in a supercell of 48 atoms whose images lie 11.2 Å apart. There, at one mean-value k-point, away from Γ, VASP relaxed ten defect structures with PBEsol, and then, with r²SCAN+rVV10, the best at each charge that the defect held. A relaxation stops, often at its first step in the second functional, once it is predicted to gain under 4 meV more in the first or 8 meV in the second, and that gain is counted. One that runs out of steps may have up to 50 meV left. The size correction (after Kumagai and Oba) uses a static permittivity of 11.3 to 11.4 by axis.", "O₂ is taken as no richer than at 1000 K and 1 bar, and all else is at 0 K.", "Only the nearest neighbours are listed, so longer bonds may be left out."], "caution": "The crystal's structure or ground state is in some doubt; see the notes after the results.", "structure": {"cell": {"a": 4.211, "c": 20.953}, "sites": [["Cd", "3a", 0, 0, 0], ["In", "3a", 0, 0, 0.4903], ["P", "3a", 0, 0, 0.1207], ["Se", "3a", 0, 0, 0.6165]], "relaxed_in": "r²SCAN+rVV10", "starting_structure": "a calculated one, made by putting other elements into a structure from the Materials Project or the Crystallography Open Database and relaxing it with the learned potential PET-OMat"}, "values": {"host_band_gap_eV": 1.36, "stable_charges": [1, 0], "transition_levels": [{"charges": "+1/0", "above_valence_band_eV": 1.23, "below_conduction_band_eV": 0.13}], "formation_energy_with_fermi_level_at_valence_band_top_eV": {"+1": 0.8, "0": 2.03, "-1": 3.58}, "formation_energy_with_fermi_level_in_mid_gap_eV": 1.48, "growth_for_these_energies": {"favours_the_defect": "most", "chemical_potentials_from_elements_at_0_K_eV": {"O": -3.3, "P": -0.7}, "in_equilibrium_with": ["the phases into which the crystal would decompose, in its place", "elemental In", "solid InP from the Materials Project", "solid In₂O(PO₄) from the Materials Project"]}, "unpaired_electrons": {"+1": 0, "0": 1}}, "ground_state": {"method": "r²SCAN+rVV10", "program": "our DFT code", "energy_above_hull_meV_per_atom": 18, "magnetic_order": "none"}, "notes_on_the_results": {"notes": ["Aligned by the mean electrostatic potential, HSE06's valence-band top lies 0.24 eV below r²SCAN+rVV10's, and its conduction-band bottom 0.16 eV above r²SCAN+rVV10's, whose gap is 0.96 eV with the supercell's settings. Unless it is said below, a deep level stays put while those edges move, so its depth changes by that edge's shift.", "No negative state was found to be stable in the gap (though the crossing (0/−1) lies only 0.19 eV inside the conduction band).", "At a charge of +1, it has 3 In at 2.31 Å and 1 Cd at 2.41 Å, where P had 1 Cd at 2.53 Å and 3 In at 2.55 Å. At a charge of 0, with one unpaired electron and 46% of the atoms' spin on three In, one Cd and two P, it has 3 In at 2.27 Å and 1 Cd at 2.37 Å, where P had 1 Cd at 2.53 Å and 3 In at 2.55 Å.", "These energies put the crystal 18 meV per atom above its competing phases of other formulas, which is within the functional's error, so it is taken as level with them, which narrows the chemical potentials' range or fixes them.", "The remaining notes are on the crystal's structure and ground state.", "At its size, the gap in r²SCAN+rVV10 is typically 20 to 40% too narrow, by our tests, and can be under half the real one."], "on_the_method": {"known_error": "Twenty donors' levels were 0.15 eV from measured ones on average, but the seven deeper than 0.1 eV were 0.4 off and the worst 1.4; formation energies were 0.5 eV off for Schottky and Frenkel pairs, nearly all in halides, and a like calculation of neutral oxygen vacancies was 0.8 eV off."}}, "run_times": {"this_property": ["Our DFT code, r²SCAN single point, 2 runs (4 atoms): 6 s (108 k-points) and 8 s (392 k-points) on 4 vCPUs (AMD EPYC).", "Our DFT code, r²SCAN single point with band energies, 5 runs (4 atoms): from 7 s (242 k-points, bands at 12 k-points) to 17 s (242 k-points, bands at 150 k-points) on 4 vCPUs (AMD EPYC), summing to 50 s.", "Our DFT code, HSE06 single point with band energies (4 atoms, 196 k-points, bands at 1 k-point): 36 s on 16 vCPUs (AMD EPYC).", "Our DFT code, r²SCAN DFPT Γ-point phonons, permittivity and Born charges with their ground state (4 atoms, 242 k-points, 1,323-point k-mesh for the density and further k-points of its own for the field's response): 41 s on 16 vCPUs (AMD EPYC).", "pydefect, finite-size charge corrections, 10 runs: 2 to 3 s each on 4 vCPUs (AMD EPYC), summing to 29 s.", "Its runs, timed or not, include those on the perfect crystal, and any on an element, but not those behind its hull of competing phases."]}}